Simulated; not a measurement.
{"formula": "Ba3Sr2Mg2Au4", "space_group": "P-3m1", "property": "Mössbauer parameters", "of": {"nucleus": "197Au"}, "method": {"name": "r²SCAN+rVV10", "program": "dft", "known_error": "Those of linear gold(I) were 11 to 38% too small, and those of square-planar gold(III) up to 1.9 mm/s off, most of all where the measured one is near zero."}, "notes": ["Spin–orbit coupling is left out, which can move the gradients at and beside Au. In our tests it moved some heavy elements' by next to nothing, and Bi's in Bi₂Se₃ by over half.", "The line was fitted to shifts from −1.47 to +2.45 mm/s, so one outside that range may be further off."], "values": {"sites": {"Au1": {"isomer_shift_mm_per_s": null, "quadrupole_splitting_mm_per_s": 1.73, "Vzz_1e21_V_per_m2": 16.3, "asymmetry": 0, "Vzz_axis": "along c"}, "Au2": {"isomer_shift_mm_per_s": null, "quadrupole_splitting_mm_per_s": -0.45, "Vzz_1e21_V_per_m2": -4.2, "asymmetry": 0, "Vzz_axis": "along c"}}}, "structure": {"cell": {"a": 4.715, "c": 19.69}, "sites": [["Ba", "1a", 0, 0, 0], ["Ba", "2c", 0, 0, 0.2432], ["Sr", "2d", "1/3", "2/3", 0.4164], ["Mg", "2d", "1/3", "2/3", 0.8773], ["Au", "2d", "1/3", "2/3", 0.1204], ["Au", "2d", "1/3", "2/3", 0.6614]], "relaxed_in": "r²SCAN+rVV10", "starting_structure": "a calculated one from the Alexandria database"}, "ground_state": {"method": "r²SCAN+rVV10", "program": "dft", "energy_above_hull_meV_per_atom": 89, "magnetic_order": "none"}, "notes_on_the_results": {"notes": ["The parameters are for atoms at rest. Velocities are for the γ ray of 77.3 keV. The splitting has the sign of eQVzz, for the ground level's tabulated quadrupole moment Q of +547 mb (Stone, IAEA, INDC(NDS)-0833, 2021). A site's number counts its element's sites in the structure's order.", "At Au1 the isomer shift comes out as +6.42 mm/s.", "At Au2 the isomer shift comes out as +8.51 mm/s.", "By Löwdin's projections in the DFT code, Au1's d orbitals hold 9.78 electrons, and dxy + dx²−y² − (dxz + dyz)/2 − dz² is 0.00, with z along the axis of Vzz; Au2's d orbitals hold 9.70 electrons, and dxy + dx²−y² − (dxz + dyz)/2 − dz² is −0.01, with z along the axis of Vzz. These counts move charge from anions to cations, so they compare only between sites with like neighbours, and to about 0.03 electron. A positive imbalance makes Vzz more positive, but uneven p orbitals, which aren't counted, often outweigh it.", "The isomer shift is against a source in Pt, from the density at the nucleus by a straight line that is fitted to the measured shifts of 12 sites. It misses those by nearly a fifth of their range, so the shift isn't given as a value."]}, "run_times": {"this_property": ["r²SCAN+rVV10 single point with electric field gradients (11 atoms, 784 k-points): 3.9 min on 4 vCPUs (Intel Xeon).", "r²SCAN+rVV10 single point with electric field gradients on a coarser k-mesh as a check (11 atoms, 324 k-points): 45 s on 4 vCPUs (Intel Xeon).", "r²SCAN+rVV10 single point (11 atoms, 324 k-points): 15 s on 16 vCPUs (AMD EPYC).", "Together these used 23 vCPU-minutes."]}}